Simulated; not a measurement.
{"material": "P6₃/mmc Ti₂AlC(0001) on I4/m Hf₅Te₄(110)", "family": "joints between two conductors", "design": {"substrate": "Hf5Te4", "film": "Ti2AlC", "fit": 1}, "method": "One abrupt interface between two stoichiometric slabs in vacuum, at 0 K, with the film strained to the substrate. Indices are on the axes of each space group's standard setting. Each crystal was relaxed beforehand in r²SCAN+rVV10 in VASP. The learned potential PET-MAD ranked its faces and endings, and with D3 chose the arrangement, and but for magnetic metals and some other magnets set the film's thinning and inner displacements and each slab's far face, which DFT holds as they are. r²SCAN+rVV10 in our DFT code (PAW, 480 eV, dipole correction) relaxed up to 6 Å on each side of the interface, and the same atoms of each slab alone, for up to three pairs of endings. The values are those of the pair with the highest work of separation less the cost of its two cuts, which is the potential's less what the bare slabs gain in DFT.", "check_against_measurements": {"summary": "The works were compared with published values for 30 pairs. The 6 pairs of solid elements, whose values rest on estimated surface energies, were 0.27 J/m² off (root mean square), but the 24 of a metal on a carbide, nitride or boride, mostly measured as liquid drops and then raised by 28% (the median by which the solid metals' calculated surface energies exceed their liquids' measured surface tensions), were 1.3 J/m² too high on average, and their differences hardly beat predicting none (1.15 against 1.26 J/m²). The work functions of 41 faces, nearly all of elements, were 0.31 eV off, and 0.11 eV too low on average. Works between other compounds, and the distance, are unchecked. About a fifth of the library was added after this comparison: most of its magnets, ordered alloys and semimetals, every crystal of over 24 atoms, and those with Pr, Nd or a noble gas.", "properties": {"work of separation": {"bar": "missed, with an error in a change of 1.18 J/m², against a bar of 0.45 and 1.44 for predicting no change", "least_change_taken_as_resolved": "1.45 J/m²"}, "contact potential": {"bar": "missed, with an error in a change of 0.41 eV, against a bar of 0.30 and 0.82 for predicting no change", "least_change_taken_as_resolved": "0.45 eV"}}}, "warnings": ["Nothing tests how far the two crystals would react in time, or whether this interface could be grown. Other faces, endings or oxygen contents can give very different values."], "substrate": {"formula": "Hf5Te4", "space_group": "I4/m", "lattice_lengths_A": [10.664, 10.664, 3.773], "face": "(110)", "cells_in_the_ending": 1, "outer_planes_before_relaxing": "HfTe, Te at 0.8 Å, Hf at 2.1 Å, Hf at 2.5 Å", "on_the_relaxed_bare_face": "each element's outermost atom lies at a depth of 0.0 Å for Te and 0.4 Å for Hf", "bare_work_function_eV": 3.51}, "film": {"formula": "Ti2AlC", "space_group": "P6_3/mmc", "lattice_lengths_A": [3.052, 3.052, 13.682], "face": "(0001)", "cells_in_the_ending": 1, "outer_planes_before_relaxing": "Ti, C at 1.1 Å, Ti at 2.3 Å", "on_the_relaxed_bare_face": "each element's outermost atom lies at a depth of 0.0 Å for Ti, 1.1 Å for C and 4.6 Å for Al", "note": "The lattice lengths are the unstrained crystal's, and the bare levels the strained film's.", "bare_work_function_eV": 4.8}, "fit": "18 cells of Ti₂AlC(0001) on 5 of Hf₅Te₄(110), with [5-4-10] along [1-1-1], in 142.3 Å² and 234 atoms; the film is strained by +1.8% and −3.8% in the plane and +0.7% along its normal", "values": {"work_of_separation_J_per_m2": 2.4, "shortest_distance_across_A": 2.64, "contact_potential_eV": 1.29}, "standard_errors": {}, "definitions": {"work_of_separation_J_per_m2": "The energy to part the interface into two relaxed slabs, with the film still strained.", "shortest_distance_across_A": "The shortest distance between an atom of the substrate and one of the film.", "contact_potential_eV": "The film's work function less the substrate's, on the bare faces that join."}, "search": ["the learned potential PET-MAD, with D3's dispersion, relaxed 32 placings of 2 pairs of endings, and has a work of separation of 2.83 J/m² for this one", "Hf₅Te₄ ends, before relaxing and in one cell of its face, in HfTe, Te at 0.8 Å, Hf at 2.1 Å, Hf at 2.5 Å", "Ti₂AlC ends, before relaxing and in one cell of its face, in Ti, C at 1.1 Å, Ti at 2.3 Å"], "other_endings": ["in the same DFT with Ti₂AlC ending in Al, Ti at 2.3 Å, which ranks 1.21 J/m² behind: contact potential +0.76 eV and work of separation 1.19 J/m², with a bare work function of 4.27 eV for Ti₂AlC and Al–Te nearest across (its joined cell's furthest atom, of Al, moved 0.43 Å)"], "bonding": "shortest distance across 2.64 Å (Ti–Hf, the film's atom first); contacts within 1.17 times their covalent radii and 0.7 Å of both atoms' shortest: Ti–Hf 9.1 per nm² at 2.64–3.45 Å, Ti–Te 15.5 per nm² at 2.65–3.39 Å", "structure": {"cell_A": [[-1.887, 7.541, 0.0], [-16.981, -7.541, 0.0], [0.0, 0.0, 40.32]], "symbols": "Te Hf Te Hf Hf Hf Te Hf Te Te Hf Te Hf Hf Hf Te Hf Te Te Hf Te Hf Hf Hf Te Hf Te Te Hf Te Hf Hf Hf Te Hf Te Te Hf Te Hf Hf Hf Te Hf Te Te Hf Te Hf Hf Hf Te Hf Te Te Hf Te Hf Hf Hf Te Hf Te Te Hf Te Hf Hf Hf Te Hf Te Te Hf Te Hf Hf Hf Te Hf Te Te Hf Te Hf Hf Hf Te Hf Te Al Ti C Ti Al Ti C Ti Al Ti C Ti Al Ti C Ti Al Ti C Ti Al Ti C Ti Al Ti C Ti Al Ti C Ti Al Ti C Ti Al Ti C Ti Al Ti C Ti Al Ti C Ti Al Ti C Ti Al Ti C Ti Al Ti C Ti Al Ti C Ti Al Ti C Ti Al Ti C Ti Al Ti C Ti Al Ti C Ti Al Ti C Ti Al Ti C Ti Al Ti C Ti Al Ti C Ti Al Ti C Ti Al Ti C Ti Al Ti C Ti Al Ti C Ti Al Ti C Ti Al Ti C Ti Al Ti C Ti Al Ti C Ti Al Ti C Ti Al Ti C Ti Al Ti C Ti Al Ti C Ti", "substrate_atoms": 90, "positions_from_the_learned_potential_A": [[-11.32, -1.7, 7.01], [-13.21, 0.43, 7.43], [-11.32, 2.56, 7.73], [-9.43, -2.45, 9.11], [-15.1, -0.01, 9.62], [-13.21, 2.43, 9.98], [-11.32, -2.54, 11.33], [-9.43, -0.44, 12.0], [-11.32, 1.76, 12.11], [-9.43, -1.76, 14.58], [-11.32, 0.44, 14.68], [-11.32, -4.99, 15.29], [-11.23, -2.44, 16.75], [-13.19, -0.01, 17.07], [-11.32, 2.5, 17.48], [-9.48, -2.65, 19.24], [-11.29, -0.41, 19.4], [-13.25, 1.76, 19.56], [-7.55, -1.7, 7.01], [-9.44, 0.43, 7.43], [-7.55, 2.56, 7.73], [-5.66, -2.45, 9.11], [-11.32, -0.01, 9.62], [-9.43, 2.43, 9.98], [-7.55, -2.54, 11.33], [-5.66, -0.44, 12.0], [-7.55, 1.76, 12.11], [-5.66, -1.76, 14.58], [-7.55, 0.44, 14.68], [-9.43, 2.57, 15.3], [-7.58, -2.41, 16.79], [-9.4, 0.02, 17.09], [-7.5, 2.51, 17.47], [-7.49, 4.99, 19.01], [-7.55, -0.45, 19.51], [-9.4, 1.87, 19.54], [-5.66, 5.84, 7.01], [-5.66, 0.43, 7.43], [-3.77, 2.56, 7.73], [-3.77, 5.09, 9.11], [-7.55, -0.01, 9.62], [-5.66, 2.43, 9.98], [-5.66, 5.0, 11.33], [-1.89, -0.44, 12.0], [-3.77, 1.76, 12.11], [-3.77, 5.78, 14.58], [-3.77, 0.44, 14.68], [-5.68, 2.57, 15.22], [-5.62, 5.13, 16.75], [-5.67, 0.03, 17.07], [-3.85, 2.57, 17.41], [-3.81, 4.87, 19.31], [-3.7, -0.38, 19.35], [-5.61, 1.8, 19.57], [-1.89, 5.84, 7.01], [-1.89, 0.43, 7.43], [-16.98, -4.98, 7.73], [-16.98, -2.45, 9.11], [-3.78, -0.01, 9.62], [-1.89, 2.43, 9.98], [-1.89, 5.0, 11.33], [-16.98, -0.44, 12.0], [-16.98, -5.78, 12.11], [-16.98, -1.76, 14.58], [-16.98, -7.1, 14.68], [-1.88, 2.6, 15.29], [-1.91, 5.14, 16.84], [-1.88, 0.05, 17.0], [-16.89, -4.98, 17.44], [-16.95, -2.61, 19.31], [-2.04, 7.09, 19.36], [-1.89, 1.9, 19.3], [-15.1, -1.7, 7.01], [-16.98, 0.43, 7.43], [-13.21, -4.98, 7.73], [-13.21, -2.45, 9.11], [-1.89, 7.53, 9.62], [-15.09, -5.11, 9.98], [-15.09, -2.54, 11.33], [-13.21, -0.44, 12.0], [-13.21, -5.78, 12.11], [-13.21, -1.76, 14.58], [-15.09, 0.44, 14.68], [-15.08, -4.97, 15.23], [-15.15, -2.44, 16.75], [-17.01, 0.02, 17.07], [-13.25, -5.13, 17.45], [-13.19, -2.65, 18.91], [-15.03, -0.46, 19.38], [-15.18, -5.87, 19.63], [-1.17, 0.36, 33.31], [-4.13, 6.53, 31.07], [-2.36, 6.39, 29.9], [-1.21, 0.4, 28.74], [-2.27, -0.99, 26.48], [-1.2, 0.37, 24.22], [-2.34, 6.37, 23.07], [-4.11, 6.48, 21.87], [-4.0, -0.89, 33.31], [-6.96, 5.27, 31.07], [-5.19, 5.14, 29.9], [-4.04, -0.86, 28.74], [-5.1, -2.25, 26.48], [-4.01, -0.9, 24.23], [-5.2, 5.1, 23.0], [-5.11, -2.22, 21.84], [-3.68, 2.04, 33.31], [-4.76, 0.66, 31.07], [-2.99, 0.53, 29.9], [-3.73, 2.07, 28.74], [-4.79, 0.69, 26.48], [-3.73, 2.06, 24.21], [-2.98, 0.48, 23.08], [-4.78, 0.6, 21.96], [-3.37, 4.97, 33.31], [-4.45, 3.6, 31.07], [-2.67, 3.46, 29.9], [-3.41, 5.0, 28.74], [-4.47, 3.62, 26.48], [-3.41, 4.98, 24.19], [-2.68, 3.44, 22.99], [-4.47, 3.55, 21.88], [-6.83, -2.15, 33.31], [-9.79, 4.01, 31.07], [-8.02, 3.88, 29.9], [-6.87, -2.12, 28.74], [-7.93, -3.5, 26.48], [-6.86, -2.16, 24.24], [-8.03, 3.87, 22.98], [-7.92, -3.5, 21.86], [-6.51, 0.78, 33.31], [-7.59, -0.59, 31.07], [-5.82, -0.73, 29.9], [-6.56, 0.81, 28.74], [-7.62, -0.57, 26.48], [-6.54, 0.81, 24.27], [-5.78, -0.76, 23.14], [-7.57, -0.61, 22.14], [-6.2, 3.72, 33.31], [-7.28, 2.34, 31.07], [-5.5, 2.2, 29.9], [-6.24, 3.75, 28.74], [-7.3, 2.36, 26.48], [-6.26, 3.74, 24.17], [-5.52, 2.18, 23.06], [-7.31, 2.28, 21.87], [-9.66, -3.41, 33.31], [-12.62, 2.76, 31.07], [-10.85, 2.62, 29.9], [-9.7, -3.38, 28.74], [-10.76, -4.76, 26.48], [-9.72, -3.37, 24.23], [-10.83, 2.63, 23.05], [-10.7, -4.75, 21.98], [-9.34, -0.47, 33.31], [-10.42, -1.85, 31.07], [-8.65, -1.99, 29.9], [-9.39, -0.44, 28.74], [-10.45, -1.83, 26.48], [-9.39, -0.45, 24.28], [-8.65, -2.01, 23.12], [-10.38, -1.81, 21.91], [-9.03, 2.46, 33.31], [-10.11, 1.08, 31.07], [-8.33, 0.95, 29.9], [-9.07, 2.49, 28.74], [-10.13, 1.11, 26.48], [-9.08, 2.52, 24.22], [-8.33, 0.96, 23.14], [-10.08, 1.02, 22.0], [-12.49, -4.66, 33.31], [-15.45, 1.5, 31.07], [-13.68, 1.37, 29.9], [-12.53, -4.63, 28.74], [-13.59, -6.02, 26.48], [-12.55, -4.59, 24.19], [-13.66, 1.4, 23.08], [-15.41, 1.5, 21.9], [-12.17, -1.73, 33.31], [-13.25, -3.11, 31.07], [-11.48, -3.24, 29.9], [-12.22, -1.7, 28.74], [-13.28, -3.08, 26.48], [-12.23, -1.69, 24.21], [-11.49, -3.2, 23.02], [-13.24, -3.0, 21.82], [-11.86, 1.2, 33.31], [-12.94, -0.18, 31.07], [-11.16, -0.31, 29.9], [-11.9, 1.23, 28.74], [-12.96, -0.15, 26.48], [-11.89, 1.25, 24.24], [-11.17, -0.31, 23.12], [-12.94, -0.13, 21.91], [-15.32, -5.92, 33.31], [-18.28, 0.24, 31.07], [-16.51, 0.11, 29.9], [-15.36, -5.89, 28.74], [-16.42, -7.27, 26.48], [-15.35, -5.86, 24.22], [-16.47, 0.13, 23.08], [-18.24, 0.24, 21.98], [-15.0, -2.99, 33.31], [-16.08, -4.36, 31.07], [-14.31, -4.5, 29.9], [-15.05, -2.96, 28.74], [-16.11, -4.34, 26.48], [-15.05, -2.95, 24.19], [-14.3, -4.46, 22.99], [-16.09, -4.36, 21.9], [-14.69, -0.06, 33.31], [-15.77, -1.43, 31.07], [-13.99, -1.57, 29.9], [-14.73, -0.02, 28.74], [-15.79, -1.41, 26.48], [-14.72, -0.01, 24.23], [-13.99, -1.54, 23.05], [-15.78, -1.44, 21.94], [-0.85, 3.3, 33.31], [-1.93, 1.92, 31.07], [-17.14, -5.76, 29.9], [-0.9, 3.33, 28.74], [-1.96, 1.94, 26.48], [-0.92, 3.32, 24.2], [-17.13, -5.75, 23.05], [-1.94, 1.83, 21.94], [-17.52, -1.31, 33.31], [-1.62, 4.85, 31.07], [-16.82, -2.82, 29.9], [-17.56, -1.28, 28.74], [-1.64, 4.88, 26.48], [-17.56, -1.28, 24.23], [-16.85, -2.83, 23.06], [-1.62, 4.87, 21.86]], "relaxed_positions_A": [[-11.32, -1.7, 7.01], [-13.21, 0.43, 7.43], [-11.32, 2.56, 7.73], [-9.43, -2.45, 9.11], [-15.1, -0.01, 9.62], [-13.21, 2.43, 9.98], [-11.32, -2.54, 11.33], [-9.43, -0.44, 12.0], [-11.32, 1.76, 12.11], [-9.43, -1.76, 14.58], [-11.32, 0.44, 14.68], [-11.33, -4.99, 15.31], [-11.24, -2.43, 16.72], [-13.19, 0.02, 17.08], [-11.35, 2.53, 17.49], [-9.47, -2.55, 19.15], [-11.3, -0.36, 19.43], [-13.27, 1.79, 19.58], [-7.55, -1.7, 7.01], [-9.44, 0.43, 7.43], [-7.55, 2.56, 7.73], [-5.66, -2.45, 9.11], [-11.32, -0.01, 9.62], [-9.43, 2.43, 9.98], [-7.55, -2.54, 11.33], [-5.66, -0.44, 12.0], [-7.55, 1.76, 12.11], [-5.66, -1.76, 14.58], [-7.55, 0.44, 14.68], [-9.44, 2.56, 15.33], [-7.59, -2.41, 16.78], [-9.4, 0.04, 17.11], [-7.5, 2.54, 17.47], [-7.5, 5.06, 18.93], [-7.55, -0.4, 19.52], [-9.39, 1.92, 19.57], [-5.66, 5.84, 7.01], [-5.66, 0.43, 7.43], [-3.77, 2.56, 7.73], [-3.77, 5.09, 9.11], [-7.55, -0.01, 9.62], [-5.66, 2.43, 9.98], [-5.66, 5.0, 11.33], [-1.89, -0.44, 12.0], [-3.77, 1.76, 12.11], [-3.77, 5.78, 14.58], [-3.77, 0.44, 14.68], [-5.69, 2.58, 15.23], [-5.62, 5.14, 16.72], [-5.69, 0.05, 17.08], [-3.88, 2.59, 17.41], [-3.85, 4.93, 19.22], [-3.7, -0.33, 19.37], [-5.62, 1.83, 19.6], [-1.89, 5.84, 7.01], [-1.89, 0.43, 7.43], [-16.98, -4.98, 7.73], [-16.98, -2.45, 9.11], [-3.78, -0.01, 9.62], [-1.89, 2.43, 9.98], [-1.89, 5.0, 11.33], [-16.98, -0.44, 12.0], [-16.98, -5.78, 12.11], [-16.98, -1.76, 14.58], [-16.98, -7.1, 14.68], [-1.89, 2.59, 15.32], [-1.94, 5.16, 16.84], [-1.89, 0.05, 17.02], [-16.85, -4.96, 17.43], [-16.97, -2.52, 19.22], [-2.11, 7.13, 19.4], [-1.89, 1.97, 19.3], [-15.1, -1.7, 7.01], [-16.98, 0.43, 7.43], [-13.21, -4.98, 7.73], [-13.21, -2.45, 9.11], [-1.89, 7.53, 9.62], [-15.09, -5.11, 9.98], [-15.09, -2.54, 11.33], [-13.21, -0.44, 12.0], [-13.21, -5.78, 12.11], [-13.21, -1.76, 14.58], [-15.09, 0.44, 14.68], [-15.08, -4.97, 15.22], [-15.15, -2.44, 16.72], [-17.02, 0.01, 17.1], [-13.26, -5.1, 17.46], [-13.19, -2.59, 18.86], [-15.01, -0.43, 19.39], [-15.18, -5.88, 19.65], [-1.18, 0.35, 33.35], [-4.14, 6.51, 31.11], [-2.37, 6.37, 29.94], [-1.22, 0.38, 28.78], [-2.28, -1.01, 26.52], [-1.19, 0.34, 24.26], [-2.34, 6.34, 23.11], [-4.11, 6.47, 21.88], [-4.01, -0.91, 33.35], [-6.97, 5.25, 31.11], [-5.2, 5.12, 29.94], [-4.05, -0.88, 28.78], [-5.11, -2.26, 26.52], [-4.0, -0.94, 24.26], [-5.19, 5.07, 23.01], [-5.12, -2.24, 21.86], [-3.69, 2.02, 33.35], [-4.77, 0.64, 31.11], [-3.0, 0.51, 29.94], [-3.74, 2.05, 28.78], [-4.8, 0.67, 26.52], [-3.72, 2.03, 24.23], [-2.98, 0.45, 23.11], [-4.78, 0.57, 21.99], [-3.38, 4.95, 33.35], [-4.46, 3.58, 31.11], [-2.68, 3.44, 29.94], [-3.42, 4.99, 28.78], [-4.49, 3.6, 26.52], [-3.41, 4.94, 24.21], [-2.69, 3.4, 22.98], [-4.48, 3.52, 21.88], [-6.84, -2.17, 33.35], [-9.8, 4.0, 31.11], [-8.03, 3.86, 29.94], [-6.88, -2.14, 28.78], [-7.94, -3.52, 26.52], [-6.84, -2.2, 24.29], [-8.02, 3.85, 23.0], [-7.91, -3.51, 21.92], [-6.52, 0.76, 33.35], [-7.6, -0.61, 31.11], [-5.83, -0.75, 29.94], [-6.57, 0.8, 28.78], [-7.63, -0.59, 26.52], [-6.53, 0.79, 24.31], [-5.79, -0.79, 23.18], [-7.57, -0.64, 22.15], [-6.21, 3.7, 33.35], [-7.29, 2.32, 31.11], [-5.51, 2.19, 29.94], [-6.25, 3.73, 28.78], [-7.32, 2.34, 26.52], [-6.25, 3.71, 24.19], [-5.51, 2.16, 23.08], [-7.31, 2.23, 21.92], [-9.67, -3.42, 33.35], [-12.64, 2.74, 31.11], [-10.86, 2.6, 29.94], [-9.71, -3.39, 28.78], [-10.77, -4.78, 26.52], [-9.71, -3.41, 24.26], [-10.82, 2.59, 23.07], [-10.69, -4.79, 22.0], [-9.35, -0.49, 33.35], [-10.43, -1.87, 31.11], [-8.66, -2.0, 29.94], [-9.4, -0.46, 28.78], [-10.46, -1.84, 26.52], [-9.38, -0.49, 24.32], [-8.64, -2.04, 23.15], [-10.36, -1.83, 21.93], [-9.04, 2.44, 33.35], [-10.12, 1.06, 31.11], [-8.34, 0.93, 29.94], [-9.08, 2.47, 28.78], [-10.15, 1.09, 26.52], [-9.07, 2.49, 24.26], [-8.31, 0.92, 23.19], [-10.06, 0.98, 22.02], [-12.5, -4.68, 33.35], [-15.47, 1.48, 31.11], [-13.69, 1.35, 29.94], [-12.54, -4.65, 28.78], [-13.6, -6.03, 26.52], [-12.54, -4.63, 24.21], [-13.65, 1.36, 23.1], [-15.4, 1.45, 21.92], [-12.18, -1.75, 33.35], [-13.26, -3.13, 31.11], [-11.49, -3.26, 29.94], [-12.23, -1.72, 28.78], [-13.29, -3.1, 26.52], [-12.21, -1.73, 24.24], [-11.48, -3.24, 23.03], [-13.23, -3.05, 21.85], [-11.87, 1.18, 33.35], [-12.95, -0.19, 31.11], [-11.17, -0.33, 29.94], [-11.91, 1.21, 28.78], [-12.98, -0.17, 26.52], [-11.88, 1.21, 24.27], [-11.15, -0.35, 23.15], [-12.92, -0.18, 21.92], [-15.33, -5.94, 33.35], [-18.3, 0.23, 31.11], [-16.52, 0.09, 29.94], [-15.37, -5.91, 28.78], [-16.43, -7.29, 26.52], [-15.33, -5.89, 24.23], [-16.46, 0.09, 23.1], [-18.25, 0.19, 22.01], [-15.01, -3.01, 33.35], [-16.09, -4.38, 31.11], [-14.32, -4.52, 29.94], [-15.06, -2.97, 28.78], [-16.12, -4.36, 26.52], [-15.04, -2.99, 24.21], [-14.29, -4.5, 22.99], [-16.1, -4.39, 21.91], [-14.7, -0.07, 33.35], [-15.78, -1.45, 31.11], [-14.0, -1.59, 29.94], [-14.74, -0.04, 28.78], [-15.81, -1.43, 26.52], [-14.7, -0.04, 24.26], [-13.98, -1.59, 23.08], [-15.75, -1.46, 21.95], [-0.86, 3.28, 33.35], [-1.94, 1.9, 31.11], [-17.15, -5.77, 29.94], [-0.91, 3.31, 28.78], [-1.97, 1.93, 26.52], [-0.91, 3.29, 24.21], [-17.12, -5.79, 23.07], [-1.92, 1.78, 21.95], [-17.53, -1.33, 33.35], [-1.63, 4.83, 31.11], [-16.83, -2.84, 29.94], [-17.57, -1.3, 28.78], [-1.66, 4.86, 26.52], [-17.54, -1.32, 24.25], [-16.84, -2.86, 23.06], [-1.62, 4.85, 21.89]], "largest_force_eV_per_A": 0.053}, "run_times": ["structure search with the learned potential PET-MAD and D3 (234 atoms): 266 s on 16 vCPUs (AMD EPYC).", "r²SCAN+rVV10 relaxation of a slab in our DFT code, 5 runs (90 to 234 atoms): 140 to 1,638 s each on 16 vCPUs (AMD EPYC).", "r²SCAN+rVV10 single point of a slab in our DFT code, 2 runs (234 atoms): 273 to 479 s each on 60 vCPUs (Intel Xeon).", "r²SCAN+rVV10 single point of a slab in our DFT code, 3 runs (90 to 144 atoms): 32 to 214 s each on 16 vCPUs (AMD EPYC, Intel Xeon)."]}